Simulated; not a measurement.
{"reaction": "[VF₄(H₂O)₂]⁻ + F⁻ ⇌ [VF₅(H₂O)]²⁻ + H₂O", "what": "Binding of F⁻, to give V(III) with 5 × fluoride, at a net charge of −2", "ligand": {"name": "fluoride", "as_a_neutral_molecule": "HF", "SMILES_without_its_movable_protons,_and_with_its_donors_numbered": "[F-:1]"}, "about": "An equilibrium in water at 25 °C and infinite dilution, of the sort that decides what wet etches, cleans and polishes dissolve and keep in solution. A complex here has one central atom, and is given in its lowest form found, with whatever number of bound waters that has. Ions and ligands are crossed to fill series, so many of these species would really precipitate, polymerise or react further, or form too slowly to be seen, and none of that is considered.", "series": ["Binding of F⁻, to give M(III) with 5 × fluoride, at a net charge of −2", "Binding of L, with a charge of −1, to give V(III) with 5 × L, at a net charge of −2", "Binding of F⁻, to give V(III) with n × fluoride, at a net charge of +3 − n"], "method": {"solvent": "There are two models of the water, both inside a continuum. The fuller one gives each solute 12 explicit outer waters, beyond any that are bound to its centre. The other has no outer waters. The continuum has no hydrogen bonds, and hydrates small or highly charged ions too weakly, so without outer waters a reaction that neutralises charge is often too favourable by many powers of ten.", "structures": "The learned potential OrbMol-v2, with a cheap continuum and corrections from DFT, searched the number of bound waters, the donors, the protons' places, the shape and the conformation. The lowest forms were then relaxed in B3LYP-D4 by PySCF, in C-PCM water with SMD's radii, with def2-SVP on H to F, def2-TZVP on heavier atoms (less the main groups' f functions), and diffuse functions on N, chalcogens and halogens. They were ranked by their free energy in ωB97M-V, the main method, less 8 kJ/mol for each bound water, which is our estimate of its gain from outer waters. The lowest was given outer waters, as were any close second and any likely form with one or two more bound waters, which may last only among outer ones. The lowest of those was then taken, by that method and the potential's vibrations, or by DFT's own where those were in doubt. It's used in every method. The model with no outer waters uses the form from which that cluster was begun, which needn't be its own lowest. Except under its clusters, a species is described below as it is with no outer waters.", "outer_waters": "The learned potential searched about 250 arrangements of the outer waters on that form, and B3LYP-D4 relaxed the whole of the likeliest cluster in which the solute keeps its protons and ligands. Its vibrations are from one-sided differences of DFT's forces, less the potential's estimate of their anharmonic error. A solute X has the chemical potential of X(H₂O)₁₂, less that of (H₂O)₁₂ at a twelfth of the liquid's concentration. One minimum so stands for the liquid's many arrangements. Bound waters may come off as it relaxes, which leaves more than 12 outer ones, and those further ones are subtracted at water's own chemical potential. The solute's conformation isn't searched again among the waters, so it may keep an inner hydrogen bond that they would really open. A free ligand, or an ion with only water's ligands, usually has the mean of two or three independent searches. Any CCSD(T) value with outer waters is ωB97M-V's, plus what CCSD(T) changes in the reaction without them, in which each proton is for this counted as H₃O⁺ less H₂O. There is none if a species has another form among the waters.", "free_energies": "All methods share the terms for nuclear motion: a rigid rotor with B3LYP-D4's unscaled harmonic vibrations, from differences of its forces, with Grimme's free-rotor entropy for modes under about 100 cm⁻¹. Small imaginary wavenumbers, which waters' nearly free turns often give, count as real. The terms include the spin's multiplicity and the symmetry number, which for a complex and its clusters is that of its donors on the nearest ideal polyhedron, halved if it's chiral and its ligand isn't. A linear complex has the whole molecule's, if that is larger. Other forms, conformers and orbital degeneracy aren't counted. Solutes are at 1 mol/L, and water is the pure liquid.", "stand_ins": "So it searched again, with a closed-shell element standing in for the centre, for the forms and outer waters of [VF₄(H₂O)₂]⁻, and for the forms and outer waters of [VF₅(H₂O)]²⁻. DFT relaxed both results with the real element, and the second was taken if it was clearly lower or a new form.", "energies": "Final energies are single points by PySCF, in the def2-TZVPD basis with density fitting, in SMD's continuum of water at 25 °C, with SMD18's radii for Br and I and at least 2 Å for each metal. Elements past Kr have def2's scalar-relativistic core potentials, and there is no other relativity, no spin–orbit coupling and no counterpoise correction. The second continuum is C-PCM, with 1.2 times the van der Waals radii (1.32 Å for H, and at least 2.4 Å for metals) and no surface tensions. The values in a vacuum are on the same structures. There most ions with two or more negative charges don't bind their last electrons, which only the basis holds in. Open shells are unrestricted. Several fillings of the centre's open shell were tried where its levels lie close.", "water": "With outer waters, a water molecule's chemical potential is the step from (H₂O)₁₂ to (H₂O)₁₃, by the means of about 16 searches of each. Without them, it's that of one molecule in the continuum, at 55.34 mol/L.", "properties": "Charges, spins and Wiberg's bond orders are of ωB97M-V's orbitals in SMD, in intrinsic atomic orbitals that are built on the free atoms' Hartree–Fock orbitals. The frontier levels are that calculation's too, where the lowest empty one is often a diffuse state, and the dipole is about the centre of mass.", "tests": "Of 464 species that were searched again with twice the starts, 13 came out over 14 kJ/mol lower with outer waters, which is 2.5 powers of ten in a constant, and 13 as much higher. The largest fall was 25 kJ/mol. Of 925 searches of outer waters on ions that had several, 1 ended over 25 kJ/mol above their middle one, or the lower of two. Such a stray is left out, but wouldn't be noticed in a complex with a ligand, which nearly always has only one. In 189 reactions with no outer waters, ωB97M-V/def2-QZVPPD was 2.9 kJ/mol from the main method on average (4.2% of their free energies' mean size). In 189 reactions with no outer waters, ωB97M-V by Psi4 was 0.9 kJ/mol from the main method on average (1.3% of their free energies' mean size).", "runs": "The runs below include those on rival forms, whose warnings needn't apply to the forms that are used."}, "results": [{"model": "with 12 outer waters", "equation": "[VF₄(H₂O)₂]⁻ + F⁻ ⇌ [VF₅(H₂O)]²⁻ + H₂O", "known_error": "Against 553 binding constants that were measured, or follow from measured constants, ωB97M-V's values with 12 outer waters were 2.5 powers of ten off on average (50% of their mean size), with a mean error of +1.8. The other methods' average misses were: PBE0-D3(BJ) 3.3, r²SCAN-D4 2.9, CCSD(T) 2.5 (on 131). Between like-charged cases that differ only in the ion or the ligand, the 2741 changes were off by 67% of their measured mean size, and 92% of the 1754 of a power of ten or more had the right sign. Within one oxidation state, the 2708 changes were off by 67% of their measured mean size, and 92% of the 1736 of a power of ten or more had the right sign. The check of ωB97M-V, whose marks were 2 powers of ten, 50% and 85%, was missed. For the 270 with a ligand that we class, like this one, as binding by one donor, the mean error was +0.3, with a standard deviation of 1.9. For the 12 with this case's charges, the mean error was −0.8, with a standard deviation of 2.0. For the 44 with this ligand, the mean error was +0.1, with a standard deviation of 1.5. Too few have this ion to give an error for those.", "scatter": "Independent searches of one solute's outer waters scatter by about 6 kJ/mol, which here is a standard deviation of about 1.5 in the value.", "log₁₀ K of binding": {"ωB97M-V": 1.3, "PBE0-D3(BJ)": 0.4, "r²SCAN-D4": 1.6}, "agreement": "The 3 methods agree in sign, and span 1.2, or 92% of ωB97M-V's value. They share the structures and the model of the water, whose errors aren't in that spread."}, {"model": "with no outer waters", "equation": "[VF₄(H₂O)₂]⁻ + F⁻ ⇌ [VF₅(H₂O)]²⁻ + H₂O", "known_error": "Against 553 binding constants that were measured, or follow from measured constants, ωB97M-V's values with no outer waters were 9.3 powers of ten off on average (185% of their mean size), with a mean error of +9.3. The other methods' average misses were: PBE0-D3(BJ) 10.0, r²SCAN-D4 10.1, LC-ωPBE-D3(BJ) 10.4, CCSD(T) 9.1 (on 188). Between like-charged cases that differ only in the ion or the ligand, the 2741 changes were off by 121% of their measured mean size, and 93% of the 1754 of a power of ten or more had the right sign. Within one oxidation state, the 2708 changes were off by 120% of their measured mean size, and 93% of the 1736 of a power of ten or more had the right sign. The check of ωB97M-V, whose marks were 2 powers of ten, 50% and 85%, was missed. For the 270 with a ligand that we class, like this one, as binding by one donor, the mean error was +6.9, with a standard deviation of 5.1. For the 12 with this case's charges, the mean error was +3.5, with a standard deviation of 5.4. For the 44 with this ligand, the mean error was +14.4, with a standard deviation of 3.7. Too few have this ion to give an error for those.", "log₁₀ K of binding": {"ωB97M-V": 9.1, "PBE0-D3(BJ)": 8.8, "r²SCAN-D4": 10.0, "LC-ωPBE-D3(BJ)": 8.7}, "agreement": "The 4 methods agree in sign, and span 1.3, or 14% of ωB97M-V's value. They share the structures and the model of the water, whose errors aren't in that spread.", "in_another_continuum": {"ωB97M-V in C-PCM": 8.2}}], "free_energy's_parts_kJ_per_mol": {"ωB97M-V energy in a vacuum": 203.4, "ωB97M-V SMD solvation": -258.2, "B3LYP-D4 nuclear motion, with spin and symmetry": 2.8, "total with no outer waters": -52.0, "ωB97M-V change to the model with outer waters": 44.3, "total with 12 outer waters": -7.7}, "species": [{"species": "[VF₄(H₂O)₂]⁻", "spin": "triplet", "spins_tried": ["triplet"], "ωB97M-V_⟨S²⟩": 2.005, "coordination_number": 6, "shape": "octahedral", "opposite_each_other": ["F and F", "F and H₂O", "F and H₂O"], "bonds_to_the_centre": [{"donor": "F", "B3LYP-D4_lengths_Å": [1.896, 1.897, 1.901, 1.902], "ωB97M-V_bond_orders": [0.51, 0.51, 0.51, 0.51]}, {"donor": "H₂O", "B3LYP-D4_lengths_Å": [2.209, 2.209], "ωB97M-V_bond_orders": [0.22, 0.22]}], "ωB97M-V_charges_e": {"V": 1.54, "F, on average": -0.69, "H₂O, on average": 0.12}, "ωB97M-V_spin_on_the_centre": 1.9, "most_positive_proton": {"on": "O", "ωB97M-V_charge_e": 0.428, "B3LYP-D4_bond_length_Å": 0.971}, "ωB97M-V_levels_eV": {"highest filled": -8.469, "lowest empty": 0.731}, "ωB97M-V_dipole_D": 13.82, "ωB97M-V_SMD_solvation_energy_kJ_per_mol": -370.7, "B3LYP-D4_zero_point_energy_kJ_per_mol": 145.9, "symmetry_number": 2, "searched": {"relaxations by the learned potential": 352, "constitutions ranked by DFT": 10, "forms that DFT began to relax": 16}, "other_forms": [{"form": "[VF₄(H₂O)]⁻", "spin": "triplet", "shape": "trigonal bipyramidal", "donors": {"F": 4, "H₂O": 1}, "free_energy_above_it_with_no_outer_waters_kJ_per_mol": {"ωB97M-V": 11.2, "PBE0-D3(BJ)": 3.5, "r²SCAN-D4": 8.9, "LC-ωPBE-D3(BJ)": 4.6}}], "its_clusters_with_outer_waters": [{"hydrogen_bonds_given_to_the_outer_waters": 4, "hydrogen_bonds_taken_from_them": 6, "ωB97M-V_charge_on_them_e": -0.07, "B3LYP-D4_bonds_to_the_centre_Å": {"F": [1.914, 1.921, 1.944, 1.949], "H₂O": [2.07, 2.113]}, "ωB97M-V_chemical_potential_less_that_with_no_outer_waters_kJ_per_mol": -36.4}]}, {"species": "F⁻", "spin": "singlet", "ωB97M-V_most_negative_donor's_charge_e": -1.0, "ωB97M-V_levels_eV": {"highest filled": -10.196, "lowest empty": 3.901}, "ωB97M-V_dipole_D": 0.0, "ωB97M-V_SMD_solvation_energy_kJ_per_mol": -358.7, "B3LYP-D4_zero_point_energy_kJ_per_mol": 0.0, "symmetry_number": 1, "its_clusters_with_outer_waters": [{"hydrogen_bonds_given_to_the_outer_waters": 0, "hydrogen_bonds_taken_from_them": 5, "ωB97M-V_charge_on_them_e": -0.36, "ωB97M-V_chemical_potential_less_that_with_no_outer_waters_kJ_per_mol": -73.5}, {"hydrogen_bonds_given_to_the_outer_waters": 0, "hydrogen_bonds_taken_from_them": 4, "ωB97M-V_charge_on_them_e": -0.35, "ωB97M-V_chemical_potential_less_that_with_no_outer_waters_kJ_per_mol": -68.4}, {"hydrogen_bonds_given_to_the_outer_waters": 0, "hydrogen_bonds_taken_from_them": 4, "ωB97M-V_charge_on_them_e": -0.33, "ωB97M-V_chemical_potential_less_that_with_no_outer_waters_kJ_per_mol": -70.5}]}, {"species": "[VF₅(H₂O)]²⁻", "spin": "triplet", "spins_tried": ["triplet"], "ωB97M-V_⟨S²⟩": 2.005, "coordination_number": 6, "shape": "octahedral", "opposite_each_other": ["F and F", "F and F", "F and H₂O"], "bonds_to_the_centre": [{"donor": "F", "B3LYP-D4_lengths_Å": [1.93, 1.931, 1.931, 1.932, 1.971], "ωB97M-V_bond_orders": [0.46, 0.46, 0.46, 0.46, 0.41]}, {"donor": "H₂O", "B3LYP-D4_lengths_Å": [2.207], "ωB97M-V_bond_orders": [0.21]}], "ωB97M-V_charges_e": {"V": 1.54, "F, on average": -0.73, "H₂O": 0.11}, "ωB97M-V_spin_on_the_centre": 1.9, "most_positive_proton": {"on": "O", "ωB97M-V_charge_e": 0.426, "B3LYP-D4_bond_length_Å": 0.971}, "ωB97M-V_levels_eV": {"highest filled": -8.082, "lowest empty": 0.923}, "ωB97M-V_dipole_D": 9.71, "ωB97M-V_SMD_solvation_energy_kJ_per_mol": -956.8, "B3LYP-D4_zero_point_energy_kJ_per_mol": 86.2, "symmetry_number": 4, "searched": {"relaxations by the learned potential": 352, "constitutions ranked by DFT": 7, "forms that DFT began to relax": 16}, "other_forms": [{"form": "[VF₅]²⁻", "spin": "triplet", "shape": "trigonal bipyramidal", "donors": {"F": 5}, "free_energy_above_it_with_no_outer_waters_kJ_per_mol": {"ωB97M-V": 13.8, "PBE0-D3(BJ)": 5.7, "r²SCAN-D4": 13.3, "LC-ωPBE-D3(BJ)": 7.2}}], "B3LYP-D4_harmonic_wavenumbers_cm⁻¹": "34 117 128 160 178 189 230 237 246 253 293 380 422 436 450 463 492 552 1581 3752 3825", "B3LYP-D4_atoms_Å": "V 0.000 0.000 0.000; F -0.602 1.198 1.390; F -1.577 0.411 -1.036; F 1.474 -0.564 1.110; F 0.524 -1.298 -1.331; F 1.058 1.420 -0.864; O -1.170 -1.601 0.969; H -0.661 -2.028 1.677; H -1.983 -1.289 1.398", "its_clusters_with_outer_waters": [{"hydrogen_bonds_given_to_the_outer_waters": 2, "hydrogen_bonds_taken_from_them": 9, "ωB97M-V_charge_on_them_e": -0.42, "B3LYP-D4_bonds_to_the_centre_Å": {"F": [1.906, 1.939, 1.941, 1.954, 1.989], "H₂O": [2.115]}, "ωB97M-V_chemical_potential_less_that_with_no_outer_waters_kJ_per_mol": -71.9}], "the_first_cluster's_B3LYP-D4_atoms_Å": "V 0.000 0.000 0.000; F -0.386 1.142 1.519; F -1.654 0.488 -0.812; F 1.662 -0.551 0.868; F 0.364 -1.204 -1.479; F 0.951 1.478 -0.931; O -0.961 -1.613 0.975; H -0.497 -1.876 1.801; H -1.932 -1.503 1.195; O 2.576 -1.172 -3.018; H 2.880 -0.251 -2.893; H 1.739 -1.206 -2.502; O -1.839 -2.490 -2.339; H -1.711 -3.422 -2.107; H -1.028 -2.035 -2.010; O -3.560 -1.259 1.448; H -3.505 -0.304 1.699; H -3.862 -1.288 0.509; O -0.435 3.802 1.908; H -1.377 3.998 2.025; H -0.400 2.823 1.802; O 3.946 -1.207 -0.401; H 3.129 -0.984 0.099; H 3.611 -1.445 -1.287; O 0.896 -1.987 2.990; H 1.377 -1.485 2.292; H 1.315 -2.861 3.009; O -4.185 -1.525 -1.238; H -3.351 -1.885 -1.629; H -4.855 -2.205 -1.401; O 3.443 1.364 -1.845; H 3.858 0.708 -1.256; H 2.523 1.441 -1.494; O -3.003 1.282 2.318; H -3.349 2.057 1.815; H -2.058 1.224 2.061; O 0.118 4.009 -0.835; H -0.046 4.097 0.131; H 0.482 3.095 -0.914; O -3.918 3.437 0.838; H -3.652 4.286 1.221; H -3.367 3.339 0.016; O -2.415 2.982 -1.380; H -2.172 2.040 -1.217; H -1.559 3.456 -1.256"}], "run_times": ["a search by a learned potential (OrbMol-v2, with a cheap continuum), with single points and forces by B3LYP-D4 in C-PCM water in PySCF, 2 runs (9 to 11 atoms): 86 to 128 s each on 8 vCPUs (AMD EPYC, Intel Xeon).", "relaxation of the likeliest forms by B3LYP-D4 in C-PCM water, in PySCF, 5 runs (6 to 11 atoms): 72 to 623 s each on 8 vCPUs (AMD EPYC, Intel Xeon).", "a search by a learned potential (OrbMol-v2, with a cheap continuum and a closed-shell stand-in for the centre), with single points and forces by B3LYP-D4 in C-PCM water in PySCF, 2 runs (9 to 11 atoms): 117 to 139 s each on 8 vCPUs (AMD EPYC, Intel Xeon).", "a search by a learned potential (OrbMol-v2, with a cheap continuum), with single points by B3LYP-D4 in C-PCM water in PySCF (3 atoms): 18 s on 8 vCPUs (AMD EPYC).", "relaxation of the likeliest forms by B3LYP-D4 in C-PCM water, in PySCF (3 atoms): 17 s on 4 vCPUs (AMD EPYC).", "vibrations by B3LYP-D4 in C-PCM water, in PySCF, 5 runs (3 to 9 atoms): 5 to 278 s each on 4 vCPUs (AMD EPYC, Intel Xeon).", "def2-TZVPD single points in PySCF, in four functionals in SMD water, and in ωB97M-V also in C-PCM and a vacuum, 10 runs (1 to 11 atoms): 8 to 372 s each on 4 vCPUs (AMD EPYC, Intel Xeon).", "vibrations by B3LYP-D4 in C-PCM water, in PySCF (11 atoms): 158 s on 16 vCPUs (AMD EPYC).", "a search of outer waters by a learned potential (OrbMol-v2, with a cheap continuum), 5 runs (37 to 47 atoms): 409 to 618 s each on 32 vCPUs (AMD EPYC, Intel Xeon).", "relaxation with outer waters by B3LYP-D4 in C-PCM water, in PySCF, 7 runs (37 to 47 atoms): 219 to 4,998 s each on 16 vCPUs (AMD EPYC, Intel Xeon).", "a search of outer waters by a learned potential (OrbMol-v2, with a cheap continuum), with a closed-shell stand-in for the centre, 2 runs (45 to 47 atoms): 978 to 1,069 s each on 32 vCPUs (AMD EPYC, Intel Xeon).", "vibrations with outer waters by B3LYP-D4 in C-PCM water, in PySCF, 7 runs (37 to 47 atoms): 590 to 2,021 s each on 32 vCPUs (AMD EPYC, Intel Xeon).", "def2-TZVPD single points in PySCF, in three functionals in SMD water, 2 runs (45 to 47 atoms): 1,242 to 1,567 s each on 16 vCPUs (AMD EPYC, Intel Xeon).", "single point by B3LYP-D4 in C-PCM water, in PySCF (1 atoms): 10 s on 4 vCPUs (AMD EPYC).", "def2-TZVPD single points in PySCF, in three functionals in SMD water, 3 runs (37 atoms): 510 to 528 s each on 8 vCPUs (AMD EPYC)."]}